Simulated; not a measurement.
{"material": "amorphous Al₂Mg₂O₅ on Ga₂AsP", "family": "amorphous insulators on silicon, germanium and other cubic channels", "design": {"channel": "Ga2AsP", "host": "Al", "guest": "Mg", "share": 0.5, "nitrogen": 0}, "what": "one cell of amorphous Al₂Mg₂O₅", "formula": "Al28Mg28O70", "method": "Quenched from the melt with the learned potential PET-MAD, which also gave the vibrations, and relaxed with its cell in r²SCAN (our DFT code). The gap with vibrations is from one snapshot, so its difference from the gap at rest is noisy. A gap is at Γ. It passes over one filled level for every 20 anions, and up to as many empty ones that are spread over fewer than ten atoms. The optical permittivity is from r²SCAN in VASP.", "check_against_measurements": {"summary": "This method failed its check, against internal photoemission from one group on 12 channels and photoemission from seven groups on silicon. Between channels, a change in the insulator's conduction edge over the channel's valence edge was 0.68 eV off (root mean square), where 0.5 was allowed and predicting no change gives 0.70. A change of insulator was 0.69 eV off for electrons, against 0.64, and 0.87 for holes, against 0.92. Without silica, both were about twice as far off as predicting no change. Against internal photoemission, the conduction edges of insulators other than silica lay 0.5 eV too low on silicon, on average, and 0.5 eV too high on germanium. Barriers for holes were 0.7 eV too high on average, and Al₂O₃'s and HfO₂'s on silicon 0.9 to 2.3 eV too high. Nine of the alloy channels weren't compared, SiGe among them. The channel's gap, which the barrier for electrons subtracts, is unchecked, as are the density, the permittivity and the bonds.", "properties": {}}, "caveats": ["By our own rule, a cell is partly crystallised if its cations' strongest Bragg peak is over half a perfect crystal's. Glassy ones have 0.15 to 0.4 of it, and some lie between.", "The hybrid's gaps of these glasses can miss those of real films by about 2 eV either way. Silica's is 9.9 eV against a measured 8.9 (Afanas'ev and Stesmans, 2000)."], "quench_ps": 14.7, "partly_crystallised": false, "density_g_cm3": 3.012, "optical_permittivity_zz": 2.799, "gap_ev": {"r2scan": 3.921, "hse06": 4.952, "dielectric_dependent_pbe0": 6.742, "dielectric_dependent_pbe0_with_vibrations": 6.346}, "cations": {"Al": {"anions_around": 4.321, "median_bond_angstrom": 1.785}, "Mg": {"anions_around": 4.857, "median_bond_angstrom": 2.042}}, "largest_force_left_ev_angstrom": 0.015, "structure_from_learned_potential": {"lattice_angstrom": [[11.236, 0.0, 0.0], [0.0, 11.236, 0.0], [0.0, 0.0, 11.236]], "sites_fractional": [["Mg", 0.6018, 0.2035, 0.2902], ["O", 0.4278, 0.2118, 0.2587], ["Mg", 0.2147, 0.2268, 0.0839], ["O", 0.4076, 0.5117, 0.82], ["Al", 0.7821, 0.9725, 0.8637], ["Mg", 0.4332, 0.3884, 0.251], ["Mg", 0.839, 0.0303, 0.1591], ["Al", 0.3793, 0.0652, 0.2339], ["Al", 0.3512, 0.51, 0.4864], ["O", 0.2501, 0.6328, 0.4792], ["O", 0.8461, 0.5765, 0.3448], ["O", 0.3443, 0.8694, 0.588], ["Mg", 0.5915, 0.5885, 0.1373], ["Al", 0.7568, 0.8139, 0.0446], ["O", 0.0452, 0.1755, 0.1051], ["Al", 0.8167, 0.3974, 0.8796], ["O", 0.4848, 0.2715, 0.7663], ["Mg", 0.5516, 0.8288, 0.2016], ["O", 0.2263, 0.6667, 0.2192], ["Al", 0.3705, 0.1889, 0.8444], ["O", 0.7681, 0.702, 0.6692], ["O", 0.8416, 0.5568, 0.8793], ["O", 0.3967, 0.8431, 0.9655], ["Al", 0.8501, 0.1577, 0.3876], ["O", 0.3373, 0.4212, 0.6192], ["O", 0.9264, 0.1688, 0.5245], ["Al", 0.2041, 0.3553, 0.6787], ["O", 0.765, 0.1288, 0.8547], ["O", 0.6713, 0.3424, 0.9118], ["O", 0.069, 0.4693, 0.3693], ["O", 0.7949, 0.9553, 0.6955], ["Al", 0.3247, 0.7176, 0.5946], ["Mg", 0.5929, 0.6528, 0.6665], ["O", 0.4407, 0.7903, 0.3625], ["O", 0.6391, 0.6955, 0.2784], ["O", 0.4418, 0.685, 0.1502], ["Al", 0.8493, 0.6948, 0.8025], ["Mg", 0.1692, 0.5224, 0.1145], ["O", 0.5223, 0.042, 0.6075], ["O", 0.3098, 0.0385, 0.8266], ["O", 0.4466, 0.5499, 0.3589], ["O", 0.2413, 0.6989, 0.7289], ["Al", 0.9869, 0.5713, 0.2826], ["O", 0.541, 0.7953, 0.7696], ["Mg", 0.9526, 0.1614, 0.9442], ["Mg", 0.9582, 0.323, 0.14], ["O", 0.6098, 0.4599, 0.6685], ["O", 0.3102, 0.3793, 0.4007], ["Mg", 0.3071, 0.7224, 0.0492], ["O", 0.3177, 0.2768, 0.9617], ["Mg", 0.4356, 0.9403, 0.7251], ["O", 0.6958, 0.2202, 0.667], ["Al", 0.7461, 0.846, 0.5927], ["O", 0.4481, 0.6248, 0.574], ["Al", 0.4663, 0.4147, 0.712], ["Al", 0.1312, 0.7959, 0.2243], ["Mg", 0.2665, 0.9568, 0.9814], ["O", 0.1153, 0.9155, 0.8157], ["O", 0.1556, 0.0637, 0.5853], ["O", 0.2449, 0.2214, 0.7395], ["O", 0.632, 0.7182, 0.0163], ["O", 0.0163, 0.1325, 0.7851], ["O", 0.7423, 0.4637, 0.1188], ["Al", 0.3703, 0.6709, 0.2873], ["Al", 0.8171, 0.6292, 0.5015], ["O", 0.0004, 0.5065, 0.1426], ["O", 0.5183, 0.1272, 0.9175], ["Al", 0.6428, 0.3477, 0.0734], ["Mg", 0.8638, 0.1303, 0.6925], ["O", 0.8284, 0.8162, 0.8948], ["O", 0.7301, 0.8971, 0.1792], ["O", 0.5068, 0.43, 0.0904], ["Mg", 0.0976, 0.0751, 0.2434], ["Mg", 0.0827, 0.6548, 0.4872], ["O", 0.8389, 0.7927, 0.4666], ["Al", 0.1737, 0.3565, 0.3325], ["Al", 0.1598, 0.0747, 0.7494], ["Al", 0.1087, 0.7952, 0.7162], ["O", 0.1395, 0.2039, 0.3692], ["O", 0.1457, 0.8336, 0.0702], ["O", 0.8717, 0.7268, 0.1112], ["O", 0.1497, 0.4707, 0.7681], ["Mg", 0.5994, 0.4309, 0.4589], ["O", 0.1387, 0.9177, 0.3238], ["O", 0.6968, 0.127, 0.4193], ["Al", 0.7365, 0.3705, 0.6393], ["Mg", 0.3709, 0.2119, 0.4318], ["O", 0.8752, 0.2825, 0.292], ["Al", 0.5822, 0.0633, 0.0442], ["Mg", 0.8014, 0.7535, 0.2778], ["O", 0.6498, 0.9378, 0.9601], ["O", 0.8619, 0.3847, 0.729], ["O", 0.8934, 0.9962, 0.9955], ["Mg", 0.9886, 0.517, 0.7315], ["O", 0.6086, 0.3749, 0.2938], ["O", 0.0031, 0.6961, 0.7778], ["O", 0.0228, 0.7213, 0.3174], ["O", 0.7759, 0.3888, 0.4918], ["O", 0.0909, 0.817, 0.5599], ["O", 0.9506, 0.5662, 0.5635], ["O", 0.2529, 0.5737, 0.9764], ["O", 0.9226, 0.0336, 0.3141], ["Al", 0.605, 0.1582, 0.5512], ["Al", 0.542, 0.8096, 0.9225], ["Al", 0.0826, 0.1822, 0.5183], ["O", 0.5177, 0.2759, 0.4988], ["Mg", 0.4743, 0.9277, 0.4808], ["O", 0.2577, 0.062, 0.1357], ["O", 0.0965, 0.3296, 0.57], ["O", 0.6612, 0.1857, 0.1175], ["O", 0.3607, 0.0343, 0.3897], ["O", 0.6099, 0.8217, 0.5188], ["O", 0.219, 0.3736, 0.1827], ["O", 0.6632, 0.5957, 0.4922], ["Al", 0.6263, 0.21, 0.8263], ["Al", 0.2599, 0.5696, 0.819], ["O", 0.913, 0.3305, 0.9753], ["Mg", 0.986, 0.8843, 0.4206], ["Al", 0.5664, 0.697, 0.4206], ["Mg", 0.0083, 0.8637, 0.956], ["Mg", 0.2275, 0.9445, 0.4797], ["Mg", 0.8647, 0.5667, 0.0527], ["Mg", 0.7698, 0.4241, 0.2967], ["Mg", 0.3847, 0.4329, 0.9737], ["Mg", 0.9527, 0.4002, 0.4926], ["O", 0.5, 0.9948, 0.1611]]}, "structure_after_r2scan": {"lattice_angstrom": [[11.409, -0.051, 0.119], [-0.051, 11.115, -0.038], [0.119, -0.038, 11.116]], "sites_fractional": [["Mg", 0.5994, 0.2007, 0.2951], ["O", 0.4286, 0.2101, 0.2599], ["Mg", 0.2187, 0.2268, 0.0854], ["O", 0.4071, 0.517, 0.8208], ["Al", 0.7831, 0.9762, 0.8596], ["Mg", 0.4309, 0.3857, 0.2491], ["Mg", 0.8285, 0.0384, 0.161], ["Al", 0.3776, 0.0633, 0.2346], ["Al", 0.3505, 0.5064, 0.4872], ["O", 0.2483, 0.6262, 0.4887], ["O", 0.8455, 0.5777, 0.3412], ["O", 0.3431, 0.8691, 0.5905], ["Mg", 0.595, 0.5887, 0.1334], ["Al", 0.7575, 0.8196, 0.0404], ["O", 0.0514, 0.1772, 0.0994], ["Al", 0.8129, 0.3951, 0.8818], ["O", 0.4849, 0.2729, 0.7669], ["Mg", 0.5549, 0.8284, 0.201], ["O", 0.2339, 0.67, 0.2225], ["Al", 0.3702, 0.1877, 0.8427], ["O", 0.7677, 0.7032, 0.6666], ["O", 0.8431, 0.5559, 0.8758], ["O", 0.3995, 0.8453, 0.9623], ["Al", 0.8494, 0.1555, 0.3863], ["O", 0.3407, 0.4189, 0.6221], ["O", 0.9251, 0.1807, 0.5217], ["Al", 0.2057, 0.3547, 0.6803], ["O", 0.7635, 0.1329, 0.8537], ["O", 0.6691, 0.3422, 0.9163], ["O", 0.0641, 0.4633, 0.3702], ["O", 0.7949, 0.961, 0.6906], ["Al", 0.326, 0.7156, 0.5977], ["Mg", 0.5926, 0.6527, 0.666], ["O", 0.4436, 0.7878, 0.3641], ["O", 0.6395, 0.694, 0.2773], ["O", 0.4464, 0.6844, 0.1464], ["Al", 0.8503, 0.6953, 0.7979], ["Mg", 0.1717, 0.5241, 0.1205], ["O", 0.5164, 0.0448, 0.6094], ["O", 0.3065, 0.0373, 0.8268], ["O", 0.4428, 0.5422, 0.3549], ["O", 0.2416, 0.7015, 0.7348], ["Al", 0.9868, 0.5681, 0.2855], ["O", 0.5423, 0.7953, 0.767], ["Mg", 0.9559, 0.1621, 0.9432], ["Mg", 0.9622, 0.3226, 0.136], ["O", 0.6091, 0.463, 0.6715], ["O", 0.3058, 0.3722, 0.4065], ["Mg", 0.3133, 0.7232, 0.0501], ["O", 0.32, 0.2782, 0.9614], ["Mg", 0.4332, 0.9387, 0.7304], ["O", 0.6912, 0.2221, 0.6664], ["Al", 0.7461, 0.8488, 0.59], ["O", 0.4502, 0.6266, 0.5696], ["Al", 0.4666, 0.417, 0.7141], ["Al", 0.1354, 0.795, 0.2276], ["Mg", 0.2649, 0.955, 0.9814], ["O", 0.1123, 0.9178, 0.8202], ["O", 0.1518, 0.0633, 0.5841], ["O", 0.2459, 0.2203, 0.7396], ["O", 0.6353, 0.7199, 0.013], ["O", 0.0152, 0.1351, 0.7809], ["O", 0.7443, 0.4687, 0.1147], ["Al", 0.3765, 0.6686, 0.2852], ["Al", 0.8164, 0.6282, 0.5013], ["O", 0.0032, 0.5078, 0.1416], ["O", 0.5159, 0.1229, 0.9148], ["Al", 0.642, 0.3484, 0.0835], ["Mg", 0.8627, 0.142, 0.6939], ["O", 0.8281, 0.8199, 0.8884], ["O", 0.7261, 0.8986, 0.1792], ["O", 0.5072, 0.4312, 0.0901], ["Mg", 0.0941, 0.0733, 0.2402], ["Mg", 0.0833, 0.6508, 0.4905], ["O", 0.8396, 0.7933, 0.4639], ["Al", 0.1732, 0.354, 0.336], ["Al", 0.1576, 0.0751, 0.7498], ["Al", 0.1094, 0.7955, 0.7197], ["O", 0.1309, 0.2023, 0.366], ["O", 0.1462, 0.8324, 0.0721], ["O", 0.8758, 0.7362, 0.1038], ["O", 0.1504, 0.4711, 0.7711], ["Mg", 0.6, 0.4325, 0.4511], ["O", 0.1383, 0.9194, 0.3259], ["O", 0.6983, 0.1231, 0.4201], ["Al", 0.7325, 0.3733, 0.6382], ["Mg", 0.3735, 0.2095, 0.4379], ["O", 0.8676, 0.2735, 0.2795], ["Al", 0.5789, 0.0623, 0.0428], ["Mg", 0.7992, 0.7568, 0.2754], ["O", 0.6508, 0.9392, 0.9578], ["O", 0.8579, 0.3783, 0.7266], ["O", 0.8888, 0.9991, 0.9973], ["Mg", 0.9888, 0.5127, 0.737], ["O", 0.6127, 0.3729, 0.2821], ["O", 0.0031, 0.6945, 0.7777], ["O", 0.0289, 0.7169, 0.3203], ["O", 0.7741, 0.3903, 0.4882], ["O", 0.0926, 0.8155, 0.562], ["O", 0.9465, 0.5641, 0.5654], ["O", 0.2542, 0.5738, 0.9802], ["O", 0.9213, 0.0298, 0.3131], ["Al", 0.6047, 0.1571, 0.5517], ["Al", 0.5447, 0.8102, 0.9212], ["Al", 0.0806, 0.1821, 0.5187], ["O", 0.5234, 0.2741, 0.4902], ["Mg", 0.4728, 0.928, 0.4825], ["O", 0.2584, 0.0609, 0.1374], ["O", 0.0986, 0.3302, 0.5733], ["O", 0.6589, 0.1821, 0.1182], ["O", 0.3596, 0.032, 0.3919], ["O", 0.6125, 0.8277, 0.516], ["O", 0.2243, 0.3757, 0.186], ["O", 0.6633, 0.5972, 0.4908], ["Al", 0.624, 0.2109, 0.8275], ["Al", 0.2599, 0.5702, 0.8223], ["O", 0.913, 0.3316, 0.9729], ["Mg", 0.9878, 0.8822, 0.4231], ["Al", 0.5687, 0.7002, 0.4226], ["Mg", 0.0032, 0.8616, 0.9647], ["Mg", 0.2269, 0.9417, 0.4817], ["Mg", 0.8705, 0.57, 0.0511], ["Mg", 0.7731, 0.4219, 0.2924], ["Mg", 0.3872, 0.4351, 0.9753], ["Mg", 0.95, 0.3931, 0.5021], ["O", 0.4973, 0.9918, 0.1612]]}, "run_times": ["r²SCAN and HSE06 on the channel's crystal in our DFT code (8 atoms): 49 s on 16 vCPUs (AMD EPYC).", "melt, quench and vibrations of the glass with PET-MAD, 6 runs (126 atoms): 1,269 to 2,663 s each on 4 vCPUs (AMD EPYC, Intel Xeon).", "r²SCAN relaxation of the glass in our DFT code, 6 runs (126 atoms): 90 to 244 s each on 16 vCPUs (AMD EPYC, Intel Xeon).", "levels of the glass in our DFT code, once with HSE06 and twice with dielectric-dependent PBE0, 6 runs (126 atoms): 185 to 324 s each on 16 vCPUs (AMD EPYC).", "melt and quench of the insulator on the channel with PET-MAD, 10 runs (253 atoms): 634 to 1,503 s each on 16 vCPUs (AMD EPYC, Intel Xeon).", "r²SCAN relaxation of the stack in our DFT code, 10 runs (253 atoms): 143 to 436 s each on 16 vCPUs (AMD EPYC, Intel Xeon)."]}